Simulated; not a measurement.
{"film": "amorphous In–Ga–Zn oxide (In:Ga:Zn = 1:3:2)", "defect": "none", "method": "Plane-wave PAW DFT in VASP 6.6.1, with the potentials In_d, Ga_d_GW, Zn, O and H, at 450 eV, in a periodic amorphous cell of about 72 metal atoms, made self-consistent at the one k-point (¼, ¼, ¼). Each run begins with a rough one in PBEsol, which in a charged cell gives a BRMIX warning, as it starts from neutral atoms. Every run is a single point at a structure that r²SCAN relaxed in our DFT code, in a cell that a learned potential had quenched. The O K edge is the absorption of X-rays by one O's 1s electron, in the dipole approximation, as the mean of three polarisations. The cell is made self-consistent, without spin, with a whole 1s electron or half of one taken from that O and from the cell, in the meta-GGA r²SCAN or LAK. With that density held, the empty levels are found at four special k-points. A line's energy is its level, plus the cost in total energy of the whole hole in the same functional, plus one constant for each method, which puts crystalline ZnO's highest peak at 537.6 eV, the median of seven published spectra, which span 1.1 eV. Lines are Gaussians, 1 eV wide at half height, and there are no vibrations or excitations of a second electron. Everything is for 528 to 548 eV. The edge is where the cross-section first reaches 0.25 Mb, the mean energy is weighted by it, and a peak is a maximum that stands out by 3% of the highest. An initial-state shift is the depth of r²SCAN's 1s level with no hole, less the mean in the perfect cell. The O were drawn at random. In, Ga and Zn count as bonded to O within 2.65, 2.35 and 2.5 Å, and to H within 2.45, 2.2 and 2.25, and H to O within 1.3.", "film's_making": "The film is modelled by 8 cubic, periodic and stoichiometric cells of 168 atoms, with no surface and no hydrogen of their own. A learned potential cooled each from a melt, at 10 K/ps from 1,900 to 700 K, at no pressure. r²SCAN relaxed the cells to zero pressure, though a cube keeps a shear stress of about 1 GPa, and aged them: it put a vacancy (neutral, and +2) or a proton at each O, or a hydride beside each metal atom, relaxed, undid that and relaxed again, and kept any form that was over 0.04 eV lower with no O–O or metal–metal bond. A wider search can still find lower ones. A sputtered or ALD film isn't made so, and its structure may differ.", "known_errors": "At three sites in r²SCAN with a whole hole, a 3×3×3 mesh in place of the four k-points changed the cross-section by 1% on average, and moved the edge and peaks by at most 0.1 eV, though a faint peak can come or go. No larger cell was tried, and no second code has repeated a spectrum.", "lab_check": "Six measured peaks of crystalline β-Ga₂O₃, In₂O₃ and Mg(OH)₂ were compared with our nearest ones. On the scale that we had fixed beforehand, from the highest peaks of ZnO and MgO, r²SCAN's with a whole hole were 1.0 eV off on average, or 30% of the peaks' spacing, which misses our bar of 15%. That matched different peaks of MgO, so after seeing the spectra we set the scale here on ZnO alone. On it the miss is 0.5 eV (15%) with a whole hole in either functional, which is no fresh test. Half a hole does as well on the oxides, but gives no separate first peak in the hydroxide. The heights weren't checked, and we found no measured spectrum of a film like these or of a defect.", "summary_of": "O K edges", "density_g/cm³": 5.48, "cells": 8, "the edge of an O drawn at random, in eV": {"values": 64, "mean": {"r²SCAN, whole hole": 532.41, "r²SCAN, half a hole": 532.43, "LAK, whole hole": 532.34}, "standard_deviation": {"r²SCAN, whole hole": 0.46, "r²SCAN, half a hole": 0.53, "LAK, whole hole": 0.45}, "least": {"r²SCAN, whole hole": 531.23, "r²SCAN, half a hole": 531.18, "LAK, whole hole": 531.23}, "most": {"r²SCAN, whole hole": 533.34, "r²SCAN, half a hole": 533.35, "LAK, whole hole": 533.26}, "mean_by_the_atom's_neighbours,_or_for_a_hydroxyl's_H_by_its_O's": {"Ga2Zn (17 values)": {"r²SCAN, whole hole": 532.66, "r²SCAN, half a hole": 532.8, "LAK, whole hole": 532.58}, "Ga3 (7 values)": {"r²SCAN, whole hole": 532.95, "r²SCAN, half a hole": 533.05, "LAK, whole hole": 532.9}, "GaZn2 (4 values)": {"r²SCAN, whole hole": 532.18, "r²SCAN, half a hole": 532.23, "LAK, whole hole": 532.12}, "GaZn3 (3 values)": {"r²SCAN, whole hole": 532.5, "r²SCAN, half a hole": 532.42, "LAK, whole hole": 532.39}, "In2Ga (4 values)": {"r²SCAN, whole hole": 531.58, "r²SCAN, half a hole": 531.52, "LAK, whole hole": 531.55}, "InGa2 (7 values)": {"r²SCAN, whole hole": 532.37, "r²SCAN, half a hole": 532.33, "LAK, whole hole": 532.3}, "InGaZn (5 values)": {"r²SCAN, whole hole": 531.95, "r²SCAN, half a hole": 531.84, "LAK, whole hole": 531.92}, "InZn3 (3 values)": {"r²SCAN, whole hole": 531.93, "r²SCAN, half a hole": 531.79, "LAK, whole hole": 531.84}}}, "the mean energy of an O drawn at random, in eV": {"values": 64, "mean": {"r²SCAN, whole hole": 538.68, "r²SCAN, half a hole": 539.06, "LAK, whole hole": 538.64}, "standard_deviation": {"r²SCAN, whole hole": 0.23, "r²SCAN, half a hole": 0.28, "LAK, whole hole": 0.23}, "least": {"r²SCAN, whole hole": 538.2, "r²SCAN, half a hole": 538.43, "LAK, whole hole": 538.17}, "most": {"r²SCAN, whole hole": 539.36, "r²SCAN, half a hole": 539.71, "LAK, whole hole": 539.31}, "mean_by_the_atom's_neighbours,_or_for_a_hydroxyl's_H_by_its_O's": {"Ga2Zn (17 values)": {"r²SCAN, whole hole": 538.75, "r²SCAN, half a hole": 539.18, "LAK, whole hole": 538.71}, "Ga3 (7 values)": {"r²SCAN, whole hole": 538.78, "r²SCAN, half a hole": 539.27, "LAK, whole hole": 538.76}, "GaZn2 (4 values)": {"r²SCAN, whole hole": 538.64, "r²SCAN, half a hole": 538.99, "LAK, whole hole": 538.59}, "GaZn3 (3 values)": {"r²SCAN, whole hole": 539.01, "r²SCAN, half a hole": 539.36, "LAK, whole hole": 538.95}, "In2Ga (4 values)": {"r²SCAN, whole hole": 538.41, "r²SCAN, half a hole": 538.67, "LAK, whole hole": 538.39}, "InGa2 (7 values)": {"r²SCAN, whole hole": 538.7, "r²SCAN, half a hole": 539.07, "LAK, whole hole": 538.66}, "InGaZn (5 values)": {"r²SCAN, whole hole": 538.63, "r²SCAN, half a hole": 538.94, "LAK, whole hole": 538.6}, "InZn3 (3 values)": {"r²SCAN, whole hole": 538.48, "r²SCAN, half a hole": 538.73, "LAK, whole hole": 538.44}}}, "film's_spectrum,_as_the_mean_of_64_O": {"cross-section_in_Mb_at_every_0.5_eV_from_528_eV": {"r²SCAN, whole hole": "0.00 0.00 0.00 0.00 0.00 0.01 0.02 0.07 0.16 0.31 0.51 0.73 0.92 1.02 1.02 0.96 0.89 0.85 0.83 0.82 0.80 0.74 0.67 0.62 0.59 0.55 0.52 0.48 0.45 0.42 0.40 0.38 0.36 0.34 0.34 0.35 0.35 0.35 0.35 0.35 0.35", "r²SCAN, half a hole": "0.00 0.00 0.00 0.00 0.00 0.02 0.04 0.10 0.18 0.30 0.44 0.61 0.76 0.89 0.98 1.00 0.99 0.98 0.99 1.01 0.99 0.93 0.88 0.83 0.78 0.73 0.68 0.64 0.59 0.55 0.51 0.48 0.44 0.42 0.42 0.41 0.41 0.40 0.40 0.40 0.39", "LAK, whole hole": "0.00 0.00 0.00 0.00 0.00 0.01 0.03 0.08 0.18 0.33 0.53 0.74 0.91 1.00 0.99 0.93 0.86 0.82 0.79 0.78 0.76 0.69 0.63 0.59 0.56 0.53 0.50 0.47 0.44 0.41 0.39 0.37 0.35 0.34 0.34 0.34 0.34 0.34 0.34 0.34 0.34"}, "peaks_in_eV_(and_Mb)": {"r²SCAN, whole hole": "534.7 (1.03)", "r²SCAN, half a hole": "537.6 (1.01)", "LAK, whole hole": "534.7 (1.01)"}, "edge_eV": {"r²SCAN, whole hole": 532.33, "r²SCAN, half a hole": 532.32, "LAK, whole hole": 532.26}, "mean_energy_eV": {"r²SCAN, whole hole": 538.68, "r²SCAN, half a hole": 539.06, "LAK, whole hole": 538.65}}}